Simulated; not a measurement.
{"formula": "KPbNpCl6", "space_group": "P-31c", "property": "effective masses", "method": {"name": "r²SCAN+rVV10 without spin–orbit coupling or phonons, as the bare bands' conductivity masses, averaged over each edge's carriers at 300 K", "program": "The DFT code and BoltzTraP2 26.3.1"}, "notes": ["A carrier's mass is the harmonic mean over directions.", "The distance to the next band is the least at one k-point, among the states within 0.1 eV of the edge.", "The masses are averaged over magnetic domains.", "The moments are held in their order, which a real crystal may have lost at 300 K. Another order, even of nearly the same energy, can halve or double a heavy mass.", "Values are capped at 50 mₑ. A heavier mass is only rough, and the interpolation's noise can make it far too light.", "In reality an actinide's 5f bands are much changed by spin–orbit coupling and by correlation, which are left out, so the figures for any edge that is made of them are only a rough guide.", "The remaining notes are on the crystal's structure and ground state.", "A partly filled 5f shell has several states in r²SCAN, and a calculation can end in one that is up to 0.1 eV per atom above the lowest, with another gap and another ranking of the magnetic orders.", "The ground state's moments on neptunium are the spins alone, without the orbital moments that spin–orbit coupling brings. The real moments on neptunium, and their order, may be quite different, or they may vanish.", "r²SCAN puts the filled 5f levels of neptunium too high and the empty ones too low, so the real gap may be much wider than r²SCAN's, as it was by 1.5 to 2 eV in our tests of three dioxides.", "With spin–orbit coupling a gap in r²SCAN+rVV10 is usually too narrow, so it needn't be nearer the real one than the gap without.", "r²SCAN+rVV10 can choose the wrong magnetic order, or give one to a crystal that really has none."], "caution": "Some of these results are doubtful; see the notes after them.", "structure": {"cell": {"a": 7.392, "c": 12.47}, "sites": [["K", "2b", 0, 0, 0], ["Pb", "2c", "1/3", "2/3", 0.25], ["Np", "2d", "2/3", "1/3", 0.25], ["Cl", "12i", 0.0142, 0.3669, 0.6281]], "relaxed_in": "r²SCAN+rVV10", "starting_structure": "a calculated one from the Alexandria database"}, "values": {"electron_mass_mₑ": "over 50", "electron_masses_by_direction_mₑ": {"in the ab plane": "over 50", "along c": "over 50"}, "electron_density_of_states_mass_mₑ": 23, "effective_density_of_conduction_states_at_300_K_per_cm3": 2.8e+21, "distance_to_the_next_conduction_band_of_its_spin_eV": 0.0, "hole_mass_mₑ": "over 50", "hole_masses_by_direction_mₑ": {"in the ab plane": "over 50", "along c": "over 50"}, "hole_density_of_states_mass_mₑ": 19, "effective_density_of_valence_states_at_300_K_per_cm3": 2.2e+21, "distance_to_the_next_valence_band_of_its_spin_eV": 0.0}, "ground_state": {"method": "r²SCAN+rVV10", "program": "dft", "energy_above_hull_meV_per_atom": 83, "magnetic_order": "antiferromagnetic"}, "notes_on_the_results": {"notes": ["Electrons: 920 mₑ in the ab plane and 1900 along c, with a harmonic mean of 1100. Their density-of-states mass, with all bands and valleys, is 23.1 mₑ. Two bands of one spin meet at the edge, to within 5 meV.", "Holes: 230 mₑ in the ab plane and 750 along c, with a harmonic mean of 300. Their density-of-states mass, with all bands and valleys, is 19.5 mₑ. At the edge's own wavevector, the next band of its spin lies 0.01 eV lower. Among the states within 0.1 eV of the edge, that vertical distance falls to zero.", "HSE06 puts a band edge in another valley, so the masses may differ from these.", "The gap of these bands, 1.90 eV, is well under HSE06's, 3.78, so their edges may be other states than the real ones, or have other shapes.", "The magnetic cell is twice as large as the crystal's primitive cell. That folds the bands, so the next band can be the same one, brought from another wavevector.", "A check of the slopes at some points suggests that the interpolation makes the electrons about 11% too heavy.", "A check of the slopes at some points suggests that the interpolation makes the holes about 8% too heavy.", "The remaining notes are on the crystal's structure and ground state.", "In its magnetic order, a distortion strains the crystal by up to 0.8% and shifts atoms by up to 0.03 Å, which is averaged out in the structure that is given.", "The ground state's band edges weren't searched for again with spin–orbit coupling, so its gap with that may be too wide."], "on_the_method": {"known_error": "We have no test on magnets or on bands as narrow as its electrons' and holes', whose masses depend strongly on the functional, and whose real carriers often hop as small polarons."}}, "run_times": {"this_property": ["r²SCAN+rVV10 single point with band energies, 7 runs (36 atoms, 45 k-points, spin-polarised): from 12 min (bands at 1 k-point) to 27 min (bands at 160 k-points) on 16 vCPUs (Intel Xeon), summing to 2.5 h.", "BoltzTraP2, band interpolation and Boltzmann transport (36 atoms, 28 bands, 20 irreducible k-points): 7 s on 4 vCPUs (AMD EPYC).", "Together these used 40 vCPU-hours."]}}